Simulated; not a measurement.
{"title": "GeH₃SiH₃(g) → GeH₂SiH₃* + H*, at the two atoms of one dimer (bare Ge and bare Ge) on otherwise H-covered Ge(001)-2×1", "sort": "dissociative adsorption", "process": "epitaxy on Ge from the vapour, or its doping, pretreatment or contamination", "equation": "GeH₃SiH₃(g) → GeH₂SiH₃* + H*", "surface": "H-covered Ge(001)-2×1: rows of dimers, eight to a cell. Each dangling bond bears H, except at the reacting site. The site is the two atoms of one dimer (Ge and Ge), which are bare. What it costs to uncover a site isn't counted. In the equation, * marks a group on the surface.", "molecules": ["germylsilane"], "series": [{"series": "dissociative adsorption, as the reaction changes (crystal: Ge; face: (001)-2×1; cover of the other sites: H; at the two atoms of one dimer (bare Ge and bare Ge))", "what_changes": "the reaction", "here": "GeH₃SiH₃(g) → GeH₂SiH₃* + H*"}, {"series": "dissociative adsorption, as the crystal changes (reaction: GeH₃SiH₃(g) → GeH₂SiH₃* + H*; face: (001)-2×1; cover of the other sites: H; site: the two atoms of one dimer)", "what_changes": "the crystal", "here": "Ge, at the two atoms of one dimer (bare Ge and bare Ge)"}, {"series": "dissociative adsorption, as the cover of the other sites changes (reaction: GeH₃SiH₃(g) → GeH₂SiH₃* + H*; crystal: Ge; face: (001)-2×1; at the two atoms of one dimer (bare Ge and bare Ge))", "what_changes": "the cover of the other sites", "here": "H"}, {"series": "dissociative adsorption, as the face changes (reaction: GeH₃SiH₃(g) → GeH₂SiH₃* + H*; crystal: Ge; cover of the other sites: H)", "what_changes": "the face", "here": "(001)-2×1, at the two atoms of one dimer (bare Ge and bare Ge)"}], "method": {"slab": "The slab has 7 atomic layers, and was built at the bulk's r²SCAN+rVV10 lattice constants. Its lowest two layers are held, as is the underside's ending of H. The top's reconstruction and cover were chosen, and weren't tested against others. For this record DFT relaxed all but the 64 held atoms of the slab's 158 (Ge₁₁₂H₄₆), in a periodic cell of 16.00 by 16.00 Å at 90° (2.56 nm²) that is 27.5 Å high.", "dft": "Plane-wave PAW DFT in our DFT code, with a cutoff of 510 eV (around which the plane waves fade out), the single k-point (0.25, 0.25), Gaussian smearing of 0.02 eV and a dipole correction. Each gas is one molecule in a box, at the same cutoff. Structures were converged on r²SCAN+rVV10's own forces, to 0.03 eV/Å unless a doubt says otherwise, by our optimiser, in which a learned potential only chooses the next point. Each energy is then a single point with a search for lower electronic states, magnetic ones included. The values in HSE06-D3(BJ), rev-vdW-DF2 and RPBE are such single points on r²SCAN+rVV10's structures, and not those methods' own minima or saddles. RPBE has no dispersion term, so can put a state that dispersion binds, as it does a large adsorbed molecule, far too high.", "search": "Paths were searched with the potential PET-MAD (PET-MAD-S 1.6, learned from r²SCAN without spin), with D3(BJ) added. From 2 choices of reacting atoms it relaxed 112 poses with the bonds half made, tried to climb from 19 of them to saddles, and drove the bonds from 26 other starts, and found 10 paths, repeats included. 6 of the lowest paths were then tried in DFT. The record gives one that runs downhill from the gas if there is one, and otherwise the lowest, preferring those without side reactions. Each saddle has a negative curvature in DFT, and was followed down on both sides. A lower path, or another reaction altogether, may exist. Any barrier between the gas and the path's start wasn't searched for in DFT.", "clusters": "A value “on a cluster” is the slab's in HSE06-D3(BJ), plus the named method's less HSE06-D3(BJ)'s on H18Ge10Si, which is cut from each structure around the reacting atoms, with H on its 12 cut bonds. A gas is its own cluster. Those runs are our DFT code's, all-electron and scalar-relativistic, with the functionals in x2c-TZVPPall with added diffuse functions, and with no counterpoise correction. Whatever the cluster leaves out, such as most of a molecule's binding by dispersion, stays the hybrid's. As a test of the cut, the change from r²SCAN+rVV10 to HSE06-D3(BJ) in the barrier differs by 0.07 eV between cluster and slab, or 14% of that value.", "zero_point_terms": "They are harmonic, from the vibrations of 14 atoms at and around the reacting bonds, with all the others held. Each is for r²SCAN+rVV10's own states, and needn't suit a method whose value is between others.", "warnings": "The optimiser's points go through the program's interface for dynamics, which can warn of a trajectory's energy whenever the search jumps to an unrelated structure. A real change of electronic state at a given structure shows against its single point, and is then listed as a doubt."}, "known_errors": ["This sort of step missed our check against measurements. Against 3 measured activation energies of hydrides' and HCl's sticking on Si(001) and Ge(001), with zero-point terms added and the lowest of our mechanisms for each, r²SCAN+rVV10 was off by 0.33 eV on average (98% of their mean size), and too low in each. On the same structures the error was 0.26 eV (77%) in HSE06-D3(BJ), 0.21 eV (62%) in rev-vdW-DF2, 0.19 eV (57%) in RPBE. An apparent activation energy of sticking is only a rough measure of the saddle's energy from the gas.", "In 94 random steps of this kind, a second search with two to four times the tries found a path more than 0.1 eV lower, or one with no barrier, in 6, where barriers averaged 1.0 eV. Six slower ones hadn't ended, and neither search can find a mechanism that wasn't among its routes.", "On our structures, mostly of non-metals, VASP's single points repeated 133 of r²SCAN+rVV10's barriers to 0.008 eV on average (1% of their mean size), and 159 reaction energies to 0.012 eV (1%). A finer k-mesh moved such values by under 0.01 eV on average (under 1%), and by 0.17 eV at most.", "Energies are electronic ones, extrapolated to no smearing, with no zero-point, thermal or entropy terms and no spin–orbit coupling. They hold for this slab and coverage, and the slab's size wasn't varied for this case."], "reacting_bonds": {"site_and_mechanism": "GeH₂SiH₃ goes to a surface Ge atom and H to the other", "bonds_to_form": ["Ge159–Ge12", "H164–Ge11"], "bonds_to_break": ["Ge159–H164"]}, "outcome": "One saddle was found on the path.", "values": [{"quantity": "barrier", "definition": "The energy of the saddle less that of the adsorbed complex. The path itself starts 0.07 eV above the latter, and no barrier between those two was calculated.", "eV": {"r²SCAN+rVV10": 0.52, "HSE06-D3(BJ)": 0.6, "rev-vdW-DF2": 0.6, "RPBE": 0.38, "ωB97M-V on a cluster": 0.76}, "agreement": "The slab's 3 methods with dispersion span 0.08 eV, or 15% of r²SCAN+rVV10's value.", "zero_point_term_to_add_eV": {"r²SCAN+rVV10": -0.04}}, {"quantity": "saddle's energy from the gas", "definition": "The energy of the saddle less that of the reactants apart. It's negative where the saddle lies below the gas's level.", "eV": {"r²SCAN+rVV10": -0.02, "HSE06-D3(BJ)": -0.12, "rev-vdW-DF2": 0.11, "RPBE": 0.62, "ωB97M-V on a cluster": 0.1}, "agreement": "The slab's 3 methods with dispersion disagree on the sign, and span 0.23 eV.", "zero_point_term_to_add_eV": {"r²SCAN+rVV10": -0.02}}, {"quantity": "reverse barrier", "definition": "The energy of the saddle less that of the path's end.", "eV": {"r²SCAN+rVV10": 1.99, "HSE06-D3(BJ)": 2.06, "rev-vdW-DF2": 1.72, "RPBE": 1.6, "ωB97M-V on a cluster": 2.26}, "agreement": "The slab's 3 methods with dispersion span 0.34 eV, or 17% of r²SCAN+rVV10's value.", "zero_point_term_to_add_eV": {"r²SCAN+rVV10": -0.06}}, {"quantity": "largest rise", "definition": "Each method's own largest rise from one state to a later one, between the reactants and the products, among the states that it calculated. In r²SCAN+rVV10 it's from the adsorbed complex to the saddle.", "eV": {"r²SCAN+rVV10": 0.52, "HSE06-D3(BJ)": 0.6, "rev-vdW-DF2": 0.6, "RPBE": 0.62, "ωB97M-V on a cluster": 0.76}, "agreement": "The slab's 3 methods with dispersion span 0.08 eV, or 15% of r²SCAN+rVV10's value.", "zero_point_term_to_add_eV": {"r²SCAN+rVV10": -0.04}}, {"quantity": "adsorption energy", "definition": "The energy of the adsorbed complex less that of the reactants apart. It's negative where the gas binds, before it reacts. Only places near the reacting sites were searched.", "eV": {"r²SCAN+rVV10": -0.54, "HSE06-D3(BJ)": -0.72, "rev-vdW-DF2": -0.49, "RPBE": 0.24, "ωB97M-V on a cluster": -0.66}, "agreement": "The slab's 3 methods with dispersion agree on the sign, and span 0.23 eV, or 43% of r²SCAN+rVV10's value. RPBE, without dispersion, has the opposite sign to r²SCAN+rVV10.", "zero_point_term_to_add_eV": {"r²SCAN+rVV10": 0.02}}, {"quantity": "reaction energy", "definition": "The energy of the path's end less that of the reactants apart. It's negative where the step releases energy. The product is the minimum in which this path ends, and may not be the lowest.", "eV": {"r²SCAN+rVV10": -2.0, "HSE06-D3(BJ)": -2.18, "rev-vdW-DF2": -1.61, "RPBE": -0.98, "ωB97M-V on a cluster": -2.16}, "agreement": "The slab's 3 methods with dispersion agree on the sign, and span 0.57 eV, or 29% of r²SCAN+rVV10's value. RPBE, without dispersion, has the same sign as r²SCAN+rVV10.", "zero_point_term_to_add_eV": {"r²SCAN+rVV10": 0.03}}], "rate_constants": {"about": "log₁₀ of rates in s⁻¹ over one saddle at one site, by harmonic transition-state theory. Each takes its method's energies, and r²SCAN+rVV10's quantum vibrations of the atoms that the zero-point terms cover, with those under 50 cm⁻¹ raised to that. The spread is that of the methods with dispersion. It isn't the whole error, since tunnelling, other paths, anharmonic motion and the other atoms' entropy are left out. None is given where a barrier is too low for the theory, or from a molecule that the method binds by under 3kT. They haven't been checked against measurements, and aren't rates of growth or etching.", "tables": [{"of": "From the gas over the saddle. It's for a free site and an ideal gas at 1 Torr, and holds while adsorbed molecules mostly desorb again. None is given where they would mostly fill the site.", "rates": [{"celsius": 300, "log10_per_second": {"r²SCAN+rVV10": 1.1, "HSE06-D3(BJ)": 2.1, "rev-vdW-DF2": 0.1, "RPBE": -4.5, "ωB97M-V on a cluster": 0.1}, "spread_in_decades": 2.0}, {"celsius": 400, "log10_per_second": {"r²SCAN+rVV10": 1.2, "HSE06-D3(BJ)": 2.0, "rev-vdW-DF2": 0.3, "RPBE": -3.6, "ωB97M-V on a cluster": 0.3}, "spread_in_decades": 1.7}, {"celsius": 500, "log10_per_second": {"r²SCAN+rVV10": 1.3, "HSE06-D3(BJ)": 1.9, "rev-vdW-DF2": 0.4, "RPBE": -2.9, "ωB97M-V on a cluster": 0.5}, "spread_in_decades": 1.5}]}, {"of": "From the adsorbed complex over the saddle. The molecule can desorb instead, so this doesn't rank gases by how readily they react.", "rates": [{"celsius": 300, "log10_per_second": {"r²SCAN+rVV10": 8.1, "HSE06-D3(BJ)": 7.4, "rev-vdW-DF2": 7.4, "RPBE": null, "ωB97M-V on a cluster": 6.0}, "spread_in_decades": 2.1}, {"celsius": 400, "log10_per_second": {"r²SCAN+rVV10": 8.7, "HSE06-D3(BJ)": 8.1, "rev-vdW-DF2": 8.1, "RPBE": null, "ωB97M-V on a cluster": 6.9}, "spread_in_decades": 1.8}, {"celsius": 500, "log10_per_second": {"r²SCAN+rVV10": 9.2, "HSE06-D3(BJ)": 8.7, "rev-vdW-DF2": 8.7, "RPBE": null, "ωB97M-V on a cluster": 7.6}, "spread_in_decades": 1.6}]}, {"of": "Backwards from the path's end over the saddle.", "rates": [{"celsius": 300, "log10_per_second": {"r²SCAN+rVV10": -3.9, "HSE06-D3(BJ)": -4.6, "rev-vdW-DF2": -1.6, "RPBE": -0.5, "ωB97M-V on a cluster": -6.3}, "spread_in_decades": 4.7}, {"celsius": 400, "log10_per_second": {"r²SCAN+rVV10": -1.4, "HSE06-D3(BJ)": -1.9, "rev-vdW-DF2": 0.6, "RPBE": 1.5, "ωB97M-V on a cluster": -3.4}, "spread_in_decades": 4.0}, {"celsius": 500, "log10_per_second": {"r²SCAN+rVV10": 0.5, "HSE06-D3(BJ)": 0.1, "rev-vdW-DF2": 2.3, "RPBE": 3.0, "ωB97M-V on a cluster": -1.2}, "spread_in_decades": 3.5}]}]}, "states": {"about": "All of these are r²SCAN+rVV10's, unless a key names another method. An atom's number is its place in the cell, and a bonded neighbour is any atom within about 1.3 times the sum of the covalent radii, which at a saddle can be a mere contact. Energies count from the surface before the step, with any arriving gas far away. An imaginary wavenumber is from DFT's curvature along a direction that the optimiser's model gave, so its size is a lower limit. Stiff vibrations are the harmonic ones above 1300 cm⁻¹, of the atoms around the reacting bonds alone. Bader's charges are left out where their basins were doubtful, and on a slab with covalent bonds between like atoms, where their signs can mislead. Löwdin's are on another scale, and are too positive by the electrons that their orbitals miss, as their mean shows. A slab's gap and edges are those of the whole thin slab at its k-points, surface states and underside included, so they aren't the material's own. Those points omit Γ, so they can overstate even the slab's gap, and serve only to compare states. Where a molecule has no bound empty level, its LUMO is a state of its box. The dipole is the whole cell's, and is positive where its positive end is on top.", "in_order": [{"state": "the surface before the step", "is": "a minimum", "bonded_neighbours_Å": {"Ge11": "Ge23 2.43, Ge27 2.44, Ge12 2.50", "Ge12": "Ge11 2.50, Ge28 2.52, Ge24 2.52"}, "loewdin_charges_e": {"Ge11": 0.21, "Ge12": -0.1, "mean of all atoms": 0.03}, "gap_eV": {"r²SCAN+rVV10": 1.12, "HSE06-D3(BJ)": 1.5}, "band_edges_from_the_vacuum_eV": {"r²SCAN+rVV10": {"highest_filled": -5.08, "lowest_empty": -3.97}, "HSE06-D3(BJ)": {"highest_filled": -5.24, "lowest_empty": -3.74}}, "dipole_e_Å": 0.15}, {"state": "the arriving gas", "is": "a molecule of GeSiH₆", "lengths_Å": {"Ge159–H164": 1.52}, "stiff_vibrations_per_cm": [2136, 2145, 2146, 2218, 2227, 2227], "bonded_neighbours_Å": {"Ge159": "H164 1.52, H165 1.52, H166 1.52, Si160 2.36", "H164": "Ge159 1.52"}, "loewdin_charges_e": {"Ge159": 0.24, "H164": -0.03, "mean of all atoms": 0.05}, "homo_lumo_gap_eV": {"r²SCAN+rVV10": 7.11, "HSE06-D3(BJ)": 7.27}}, {"state": "the adsorbed complex", "is": "a minimum off the path, the lowest that was found with the gas whole, which may lie at another site", "energy_eV": -0.54, "lengths_Å": {"Ge159–H164": 1.53, "H166–Ge11": 1.93, "Ge159–Ge11": 3.3}, "stiff_vibrations_per_cm": [1755, 2132, 2153, 2223, 2239, 2243], "bonded_neighbours_Å": {"Ge11": "H166 1.93, Ge23 2.45, Ge27 2.46, Ge12 2.55", "Ge159": "H165 1.52, H164 1.53, H166 1.59, Si160 2.37", "H164": "Ge159 1.53", "H166": "Ge159 1.59, Ge11 1.93"}, "loewdin_charges_e": {"Ge11": 0.19, "Ge159": 0.33, "H164": -0.01, "H166": -0.05, "mean of all atoms": 0.03}, "gap_eV": {"r²SCAN+rVV10": 1.39, "HSE06-D3(BJ)": 1.79}, "dipole_e_Å": 0.46, "other_bonds_since_the_reactants": "Ge11–H166 formed"}, {"state": "the path's start", "is": "a minimum", "energy_eV": -0.47, "lengths_Å": {"Ge159–Ge12": 3.83, "H164–Ge11": 1.91, "Ge159–H164": 1.6}}, {"state": "the saddle", "is": "a saddle", "energy_eV": -0.02, "lengths_Å": {"Ge159–Ge12": 3.01, "H164–Ge11": 1.66, "Ge159–H164": 1.85}, "angles_deg": {"H164–Ge159–Ge12": 73, "Ge159–H164–Ge11": 125}, "imaginary_wavenumber_per_cm": 202, "stiff_vibrations_per_cm": [1545, 2032, 2132, 2173, 2232, 2246], "bonded_neighbours_Å": {"Ge11": "H164 1.66, Ge23 2.45, Ge27 2.45, Ge12 2.52", "Ge12": "Ge24 2.49, Ge28 2.49, Ge11 2.52, Ge159 3.01", "Ge159": "H165 1.53, H166 1.54, H164 1.85, Si160 2.36, Ge12 3.01", "H164": "Ge11 1.66, Ge159 1.85"}, "loewdin_charges_e": {"Ge11": 0.14, "Ge12": -0.15, "Ge159": 0.32, "H164": -0.04, "mean of all atoms": 0.03}, "gap_eV": {"r²SCAN+rVV10": 1.28, "HSE06-D3(BJ)": 1.63}, "dipole_e_Å": 0.41}, {"state": "the path's end", "is": "a minimum", "energy_eV": -2.0, "lengths_Å": {"Ge159–Ge12": 2.43, "H164–Ge11": 1.54, "Ge159–H164": 4.03}, "stiff_vibrations_per_cm": [2047, 2097, 2111, 2199, 2215, 2226], "bonded_neighbours_Å": {"Ge11": "H164 1.54, Ge23 2.45, Ge27 2.45, Ge12 2.50", "Ge12": "Ge159 2.43, Ge28 2.45, Ge24 2.46, Ge11 2.50", "Ge159": "H166 1.53, H165 1.53, Si160 2.37, Ge12 2.43", "H164": "Ge11 1.54"}, "loewdin_charges_e": {"Ge11": 0.1, "Ge12": 0.01, "Ge159": 0.14, "H164": -0.02, "mean of all atoms": 0.03}, "gap_eV": {"r²SCAN+rVV10": 1.77, "HSE06-D3(BJ)": 2.16}, "dipole_e_Å": 0.22}]}, "structures": {"about": "Positions in Å of the reacting groups and the atoms that hold them, with the vacuum along +z. The slab is periodic in its plane, so two bonded atoms may be printed a cell apart. The minima and saddles are r²SCAN+rVV10's.", "the path's start": "Ge11 9.02 8.00 15.05; Ge12 11.47 8.00 15.75; Ge23 8.10 5.96 14.05; Ge24 11.88 6.11 14.13; Ge27 8.11 10.05 14.06; Ge28 11.88 9.89 14.14; Ge159 8.51 7.64 18.17; Si160 9.96 9.32 19.00; H161 9.26 9.98 20.13; H162 11.22 8.70 19.48; H163 10.22 10.31 17.93; H164 8.05 8.09 16.70; H165 9.13 6.26 17.97; H166 7.16 7.51 18.87", "the saddle": "Ge11 8.91 8.01 15.14; Ge12 11.38 7.99 15.58; Ge23 8.10 5.96 14.06; Ge24 11.90 6.07 14.10; Ge27 8.10 10.05 14.06; Ge28 11.90 9.94 14.12; Ge159 9.79 7.61 18.10; Si160 11.64 8.76 19.02; H161 11.53 8.92 20.50; H162 12.83 7.94 18.67; H163 11.71 10.10 18.39; H164 8.58 8.02 16.77; H165 9.93 6.10 17.91; H166 8.50 7.84 18.92", "the path's end": "Ge11 8.76 8.00 15.33; Ge12 11.26 8.00 15.36; Ge23 8.12 6.00 14.07; Ge24 11.88 6.01 14.06; Ge27 8.12 10.00 14.07; Ge28 11.88 9.99 14.07; Ge159 12.17 7.98 17.62; Si160 13.74 9.72 17.94; H161 13.11 10.86 18.66; H162 14.91 9.24 18.73; H163 14.22 10.20 16.62; H164 8.23 8.00 16.78; H165 12.81 6.61 17.86; H166 11.01 8.12 18.61"}, "run_times": ["relaxations with the learned potential PET-MAD and D3(BJ) (158 atoms): 27 s on 8 vCPUs (Intel Xeon).", "search for the step's paths with the learned potential PET-MAD and D3(BJ) (166 atoms): 7,547 s on 16 vCPUs (AMD EPYC).", "r²SCAN+rVV10 relaxation in our DFT code, with the learned potential PET-MAD choosing the steps, 4 runs (158 to 166 atoms): 108 to 708 s each on 16 vCPUs (AMD EPYC, Intel Xeon).", "r²SCAN+rVV10 single point in our DFT code, with a search for lower electronic states, 7 runs (158 to 166 atoms): 243 to 491 s each on 16 vCPUs (AMD EPYC, AMD EPYC 9755, Intel Xeon, Intel Xeon 6975P-C).", "r²SCAN+rVV10 relaxation of a molecule in our DFT code, with the learned potential PET-MAD choosing the steps (8 atoms): 19 s on 8 vCPUs (AMD EPYC).", "r²SCAN+rVV10 single point of a molecule in our DFT code, with a search for lower electronic states (8 atoms): 21 s on 8 vCPUs (AMD EPYC).", "r²SCAN+rVV10 search for saddles and their ends in our DFT code, with the learned potential PET-MAD choosing the steps (166 atoms): 3,720 s on 16 vCPUs (AMD EPYC).", "rev-vdW-DF2 single point of a molecule in our DFT code, with a search for lower electronic states (8 atoms): 23 s on 8 vCPUs (Intel Xeon).", "RPBE single point of a molecule in our DFT code, with a search for lower electronic states (8 atoms): 13 s on 8 vCPUs (Intel Xeon).", "HSE06-D3(BJ) single point of a molecule in our DFT code, with a search for lower electronic states (8 atoms): 26 s on 8 vCPUs (Intel Xeon).", "rev-vdW-DF2 single point in our DFT code, with a search for lower electronic states (158 atoms): 143 s on 16 vCPUs (AMD EPYC).", "RPBE single point in our DFT code, with a search for lower electronic states (158 atoms): 138 s on 16 vCPUs (AMD EPYC).", "HSE06-D3(BJ) single point in our DFT code, with a search for lower electronic states (158 atoms): 40 s on one H200.", "rev-vdW-DF2 single points on 3 structures in our DFT code, with a search for lower electronic states (166 atoms): 781 s on 16 vCPUs (AMD EPYC).", "RPBE single points on 3 structures in our DFT code, with a search for lower electronic states (166 atoms): 700 s on 16 vCPUs (Intel Xeon).", "HSE06-D3(BJ) single points on 3 structures in our DFT code, with a search for lower electronic states (166 atoms): 121 s on one H100.", "r²SCAN+rVV10 force constants by finite differences in our DFT code, 4 runs (158 to 166 atoms): 803 to 4,348 s each on 16 vCPUs (AMD EPYC, Intel Xeon).", "r²SCAN+rVV10 force constants by finite differences in our DFT code (8 atoms): 204 s on 8 vCPUs (Intel Xeon).", "single points of a molecule or a capped cluster in HSE06-D3(BJ), ωB97M-V, r²SCAN+rVV10, in a triple-zeta basis, in our DFT code, 2 runs (8 to 21 atoms): 7 to 26 s each on 8 vCPUs (AMD EPYC, Intel Xeon).", "single points of a molecule or a capped cluster in HSE06-D3(BJ), ωB97M-V, r²SCAN+rVV10, in a triple-zeta basis, in our DFT code, 3 runs (29 atoms): 38 to 73 s each on 16 vCPUs (AMD EPYC, Intel Xeon)."]}